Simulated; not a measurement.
{"formula": "Sr3MgPtO6", "space_group": "R-3c", "property": "infrared spectrum", "method": {"name": "r²SCAN, from the harmonic vibrations at Γ and the Born charges", "program": "dft", "known_error": "In our tests of r²SCAN on 200 measured infrared and Raman lines of 41 crystals, half of the frequencies were within 1.6% and nine in ten within 7%, soft ones worst, but no intensity was compared with a measurement."}, "notes": ["By symmetry, the optical modes are 4A1g + 10Eg, seen in Raman spectra alone; 6A2u + 11Eu, seen in infrared spectra alone; and 5A1u + 6A2g, seen in neither.", "The lines are at their harmonic, transverse frequencies. Stability away from Γ wasn't calculated. Intensities are areas, averaged over directions and for a mole of the formula as it's written. A relative one has the largest as 100, and is null where symmetry forbids the line. Brackets give the direction of the field that is absorbed. Only the main shares of the kinetic energy are given. A line with no motion named may still stretch bonds.", "The values leave out spin–orbit coupling.", "The remaining notes are on the crystal's structure and ground state.", "In our tests on compounds of Rh, Ir, Pd, Pt or Au with oxygen or a halogen, the gap in r²SCAN was typically 30 to 50% narrower than HSE06's, which may itself be too wide."], "structure": {"cell": {"a": 9.637, "c": 11.114}, "sites": [["Sr", "18e", 0.3655, 0, 0.25], ["Mg", "6a", 0, 0, 0.25], ["Pt", "6b", 0, 0, 0], ["O", "36f", 0.0211, 0.1724, 0.3841]], "relaxed_in": "r²SCAN", "starting_structure": "a measured one from the Crystallography Open Database"}, "values": {"infrared_active_lines": 17, "strongest_line_cm-1": 579, "its_intensity_km_per_mol": 1685, "total_intensity_km_per_mol": 6140, "highest_polar_longitudinal_frequency_cm-1": 658, "lines": [{"frequency_cm-1": 118, "symmetry": "A2g", "relative_intensity": null, "raman_active": false, "kinetic_energy": "Sr 99%"}, {"frequency_cm-1": 122, "symmetry": "Eu (⊥ c)", "relative_intensity": 0, "raman_active": false, "kinetic_energy": "Sr 95%"}, {"frequency_cm-1": 122, "symmetry": "Eg", "relative_intensity": null, "raman_active": true, "kinetic_energy": "Sr 97%"}, {"frequency_cm-1": 123, "symmetry": "A2u (∥ c)", "relative_intensity": 4, "raman_active": false, "kinetic_energy": "Sr 76%, Pt 18%"}, {"frequency_cm-1": 124, "symmetry": "A1g", "relative_intensity": null, "raman_active": true, "kinetic_energy": "Sr 99%"}, {"frequency_cm-1": 127, "symmetry": "Eu (⊥ c)", "relative_intensity": 0, "raman_active": false, "kinetic_energy": "Pt 72%, O 15%"}, {"frequency_cm-1": 135, "symmetry": "A2u (∥ c)", "relative_intensity": 6, "raman_active": false, "kinetic_energy": "Sr 76%, Pt 16%"}, {"frequency_cm-1": 147, "symmetry": "Eg", "relative_intensity": null, "raman_active": true, "kinetic_energy": "Sr 87%"}, {"frequency_cm-1": 160, "symmetry": "Eu (⊥ c)", "relative_intensity": 36, "raman_active": false, "kinetic_energy": "Sr 53%, Pt 38%"}, {"frequency_cm-1": 162, "symmetry": "A1u", "relative_intensity": null, "raman_active": false, "kinetic_energy": "Sr 50%, Pt 43%"}, {"frequency_cm-1": 175, "symmetry": "Eg", "relative_intensity": null, "raman_active": true, "kinetic_energy": "Sr 80%"}, {"frequency_cm-1": 175, "symmetry": "A2g", "relative_intensity": null, "raman_active": false, "kinetic_energy": "Sr 92%"}, {"frequency_cm-1": 185, "symmetry": "Eu (⊥ c)", "relative_intensity": 14, "raman_active": false, "kinetic_energy": "Sr 85%"}, {"frequency_cm-1": 190, "symmetry": "A1u", "relative_intensity": null, "raman_active": false, "kinetic_energy": "Sr 50%, Pt 41%"}, {"frequency_cm-1": 209, "symmetry": "A2g", "relative_intensity": null, "raman_active": false, "kinetic_energy": "O 95%"}, {"frequency_cm-1": 213, "symmetry": "Eg", "relative_intensity": null, "raman_active": true, "kinetic_energy": "O 89%"}, {"frequency_cm-1": 219, "symmetry": "A1g", "relative_intensity": null, "raman_active": true, "kinetic_energy": "O 99%"}, {"frequency_cm-1": 227, "symmetry": "Eg", "relative_intensity": null, "raman_active": true, "kinetic_energy": "O 80%, Sr 19%"}, {"frequency_cm-1": 263, "symmetry": "Eu (⊥ c)", "relative_intensity": 2, "raman_active": false, "kinetic_energy": "Mg 78%"}, {"frequency_cm-1": 273, "symmetry": "A2u (∥ c)", "relative_intensity": 0, "raman_active": false, "kinetic_energy": "O 99%"}, {"frequency_cm-1": 297, "symmetry": "Eg", "relative_intensity": null, "raman_active": true, "kinetic_energy": "Mg 67%, O 26%", "motion": "stretches Mg–O"}, {"frequency_cm-1": 300, "symmetry": "A1u", "relative_intensity": null, "raman_active": false, "kinetic_energy": "O 99%"}, {"frequency_cm-1": 305, "symmetry": "A2g", "relative_intensity": null, "raman_active": false, "kinetic_energy": "O 72%, Mg 25%"}, {"frequency_cm-1": 312, "symmetry": "Eu (⊥ c)", "relative_intensity": 6, "raman_active": false, "kinetic_energy": "O 93%"}, {"frequency_cm-1": 338, "symmetry": "Eg", "relative_intensity": null, "raman_active": true, "kinetic_energy": "O 99%"}, {"frequency_cm-1": 338, "symmetry": "Eu (⊥ c)", "relative_intensity": 27, "raman_active": false, "kinetic_energy": "O 90%", "motion": "stretches Mg–O"}, {"frequency_cm-1": 352, "symmetry": "A2u (∥ c)", "relative_intensity": 35, "raman_active": false, "kinetic_energy": "Mg 86%", "motion": "stretches Mg–O"}, {"frequency_cm-1": 379, "symmetry": "Eu (⊥ c)", "relative_intensity": 8, "raman_active": false, "kinetic_energy": "O 95%"}, {"frequency_cm-1": 382, "symmetry": "Eg", "relative_intensity": null, "raman_active": true, "kinetic_energy": "O 88%"}, {"frequency_cm-1": 385, "symmetry": "A2g", "relative_intensity": null, "raman_active": false, "kinetic_energy": "Mg 70%, O 29%", "motion": "stretches Mg–O"}, {"frequency_cm-1": 389, "symmetry": "Eu (⊥ c)", "relative_intensity": 17, "raman_active": false, "kinetic_energy": "O 91%"}, {"frequency_cm-1": 390, "symmetry": "A2u (∥ c)", "relative_intensity": 30, "raman_active": false, "kinetic_energy": "O 84%", "motion": "stretches Mg–O"}, {"frequency_cm-1": 416, "symmetry": "A1g", "relative_intensity": null, "raman_active": true, "kinetic_energy": "O 100%", "motion": "stretches Mg–O"}, {"frequency_cm-1": 462, "symmetry": "A1u", "relative_intensity": null, "raman_active": false, "kinetic_energy": "O 94%", "motion": "stretches Mg–O"}, {"frequency_cm-1": 534, "symmetry": "A2u (∥ c)", "relative_intensity": 66, "raman_active": false, "kinetic_energy": "O 85%", "motion": "stretches Pt–O"}, {"frequency_cm-1": 537, "symmetry": "Eu (⊥ c)", "relative_intensity": 13, "raman_active": false, "kinetic_energy": "O 88%", "motion": "stretches Pt–O"}, {"frequency_cm-1": 574, "symmetry": "A1u", "relative_intensity": null, "raman_active": false, "kinetic_energy": "O 90%", "motion": "stretches Pt–O"}, {"frequency_cm-1": 579, "symmetry": "Eu (⊥ c)", "relative_intensity": 100, "raman_active": false, "kinetic_energy": "O 90%", "motion": "stretches Pt–O"}, {"frequency_cm-1": 604, "symmetry": "Eg", "relative_intensity": null, "raman_active": true, "kinetic_energy": "O 100%", "motion": "stretches Pt–O"}, {"frequency_cm-1": 622, "symmetry": "Eg", "relative_intensity": null, "raman_active": true, "kinetic_energy": "O 100%", "motion": "stretches Pt–O"}, {"frequency_cm-1": 634, "symmetry": "A2g", "relative_intensity": null, "raman_active": false, "kinetic_energy": "O 99%", "motion": "stretches Pt–O"}, {"frequency_cm-1": 641, "symmetry": "A1g", "relative_intensity": null, "raman_active": true, "kinetic_energy": "O 100%", "motion": "stretches Pt–O"}]}, "ground_state": {"method": "r²SCAN", "program": "dft", "energy_above_hull_meV_per_atom": 0, "magnetic_order": "none"}, "notes_on_the_results": {"notes": ["The Born charges, as means over directions and each element's atoms, are 2.63 for Sr, 1.90 for Mg, 2.05 for Pt and −1.97 for O."]}, "run_times": {"this_property": ["r²SCAN DFPT Γ-point phonons, permittivity and Born charges with their ground state (22 atoms, 32 k-points, 32-point k-mesh for the density and further k-points of its own for the field's response): 38 s on 16 vCPUs (AMD EPYC)."]}}